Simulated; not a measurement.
{"formula": "SrCa2Se3", "space_group": "Immm", "property": "electric field gradients and quadrupole couplings", "method": {"name": "r²SCAN+rVV10", "program": "dft", "known_error": "In our tests on 74 crystals, 83 quadrupole couplings of various elements lay typically 10% from the measured ones, and within 25% four times in five, though small ones can be far off."}, "notes": ["The gradients are for atoms at rest. Vzz is the tensor's principal value of largest size. A coupling is the size of eQVzz/h, for the isotope's tabulated quadrupole moment Q (Stone, IAEA, INDC(NDS)-0833, 2021). A site's number counts its element's sites in the structure's order.", "The remaining notes are on the crystal's structure and ground state.", "The gap in r²SCAN+rVV10 is typically 20 to 30% too narrow, by our tests."], "caution": "The crystal's structure or ground state is in some doubt; see the notes after the results.", "values": {"sites": {"Sr": {"Vzz_1e21_V_per_m2": -1.55, "asymmetry": 0.7, "isotope": "87Sr", "quadrupole_coupling_size_MHz": 11.4, "highest_NQR_line_MHz": 1.82}, "Ca": {"Vzz_1e21_V_per_m2": 0.49, "asymmetry": 0.43, "Vzz_axis": "along b (towards a neighbouring Se)", "isotope": "43Ca", "quadrupole_coupling_size_MHz": 0.486, "highest_NQR_line_MHz": 0.102}, "Se1": {"Vzz_1e21_V_per_m2": -4.09, "asymmetry": 0.44}, "Se2": {"Vzz_1e21_V_per_m2": 2.23, "asymmetry": 0.33}}}, "structure": {"cell": {"a": 4.253, "b": 6.04, "c": 12.774}, "sites": [["Sr", "2a", 0, 0, 0], ["Ca", "4i", 0, 0, 0.3337], ["Se", "2d", 0.5, 0, 0.5], ["Se", "4j", 0.5, 0, 0.174]], "relaxed_in": "r²SCAN+rVV10", "starting_structure": "a calculated one from the Alexandria database"}, "ground_state": {"method": "r²SCAN+rVV10", "program": "dft", "energy_above_hull_meV_per_atom": 15, "magnetic_order": "none"}, "notes_on_the_results": {"notes": ["The remaining notes are on the crystal's structure and ground state.", "Another structure of this formula, one from OQMD in space group P-3m1, lies 5 meV per atom below the crystal."]}, "run_times": {"this_property": ["r²SCAN+rVV10 single point with electric field gradients (6 atoms, 240 k-points): 12 s on 4 vCPUs (AMD EPYC)."]}}